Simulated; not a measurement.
{"formula": "FeI2", "space_group": "C2/m", "property": "one free layer's structure and bands, and the energy to peel it off the crystal", "method": {"name": "r²SCAN+U+rVV10 (U = 2.5 eV on Fe), with HSE06 for the gap that is marked so", "program": "dft", "known_error": "Layers with moments or a Hubbard U are all but untested against measurement, and in our tests of r²SCAN+rVV10 on others its exfoliation energies lay within the wide scatter of measurements for three crystals and 35% under the one measurement for a fourth, the gaps of 11 monolayers were on average a fifth narrower than tunnelling spectra give on a substrate (which itself narrows them), and the ionisation energies of three dichalcogenides were within 0.15 eV of the usual values on a substrate, so that with the narrow gaps their affinities came out 0.4 to 0.6 eV too large, while wide-gap BN's ionisation energy was 1.5 eV too small. Those tests were all without HSE06."}, "notes": ["Those differ slightly, which adds to the error of any difference between the runs, and can by itself fail a check.", "The gap is called direct or indirect in the zone of the layer's magnetic cell.", "X lies along the layer's a, and Y along its b.", "The layer's gap and levels depend on the Hubbard U, and on the program: in our tests on three such layers, two programs' gaps differed by 0.03 to 0.5 eV.", "The layer's other figures leave out spin–orbit coupling.", "The free layer keeps the order of spins that it has within the crystal, and no other was tried.", "The shortest contact between the crystal's layers is I–I.", "The layer was relaxed with about 14 Å of vacuum between its images, keeping its symmetry, and wasn't tested for distortions or unstable vibrations. Its cell is converged to about 0.3% by its stress, with any steps made between relaxations in fixed cells.", "The space group and the ground state are the bulk crystal's, as are the sizes of the errors in the later notes, though their warnings about the method hold for the layer too.", "The remaining notes are on the crystal's structure and ground state.", "In our tests on five chlorides and bromides, the gap in r²SCAN with a U was up to 1.5 eV too narrow.", "With spin–orbit coupling a gap in r²SCAN+U+rVV10 is usually too narrow, so it needn't be nearer the real one than the gap without.", "r²SCAN+U+rVV10 can choose the wrong magnetic order, or give one to a crystal that really has none.", "With a U, an order of the d orbitals can distort a crystal far more than it really does."], "caution": "Some of these results are doubtful; see the notes after them.", "values": {"exfoliation_energy_meV_per_Å2": 13.6, "exfoliation_energy_meV_per_atom": 65, "layer_band_gap_eV": 2.37, "layer_gap_is_direct": false, "layer_least_direct_gap_eV": 2.49, "layer_valence_top_at": "Y", "layer_conduction_bottom_at": "X", "layer_band_gap_hse06_eV": 2.98, "layer_band_gap_with_spin_orbit_eV": 2.24, "layer_ionisation_energy_eV": 6.31, "layer_electron_affinity_eV": 3.94, "layer_magnetic_order": "antiferromagnetic", "layer_thickness_between_outermost_nuclei_Å": 3.25, "layer_strain_when_freed_percent": 0.0, "layer_spacing_in_the_crystal_Å": 6.77, "shortest_contact_between_layers_Å": 4.21}, "structure": {"free_layer": {"layer_group_in_its_standard_setting": "c2/m11", "cell": {"a": 4.119, "b": 6.956, "gamma": 90.01}, "columns": ["element", "x", "y", "height_Å", "moment_within_its_sphere_μB"], "atoms": [["Fe", 0.0, 0.0, 0.0, 3.64], ["Fe", 0.5, 0.5, 0.0, -3.64], ["I", 0.0, 0.6696, -1.627, -0.01], ["I", 0.5, 0.1696, -1.627, 0.01], ["I", 0.0, 0.3304, 1.627, -0.01], ["I", 0.5, 0.8304, 1.627, 0.01]], "relaxed_in": "r²SCAN+U+rVV10 (U = 2.5 eV on Fe)"}, "bulk_crystal": {"cell": {"a": 6.956, "b": 4.119, "c": 6.773, "beta": 90.5}, "sites": [["Fe", "2a", 0, 0, 0], ["I", "4i", 0.3326, 0, 0.2397]], "relaxed_in": "r²SCAN+U+rVV10 (U = 2.5 eV on Fe)", "starting_structure": "a calculated one from the Materials Project"}}, "ground_state": {"method": "r²SCAN+U+rVV10", "program": "dft", "energy_above_hull_meV_per_atom": 0, "magnetic_order": "antiferromagnetic"}, "notes_on_the_results": {"notes": ["Where the edges lie is less sure than the gap, since other valleys may come close.", "In HSE06, by the DFT code, at the same positions and without spin–orbit coupling, the layer's gap is 2.98 eV. HSE06 was started in more than one way, since it can stay in whichever state of an open shell it begins with. The run that is given began from the ground state's own filling of the orbitals, with a U on the d or f orbitals in its semilocal first stage alone. It ends 5.4 meV per atom below the state that HSE06 reaches from r²SCAN+U+rVV10's moments alone, on the same structure. The crystal's gap in HSE06 is 2.93 eV.", "In the DFT code's r²SCAN+U+rVV10, the layer's gap is 2.24 eV with spin–orbit coupling and 2.37 eV without. The run with the coupling was started with the spins along the layer's normal.", "The cell given is the layer's magnetic one, with 2 times the area of its chemical cell.", "Its electrons with a Hubbard U keep the orbitals that they fill in the crystal.", "The remaining notes are on the crystal's structure and ground state.", "The crystal's relaxation began in space group P-3m1 with 3 atoms in the primitive cell, and didn't keep that symmetry.", "An estimate puts this formula's other structure higher. It rests on a stored DFT result in the DFT code's r²SCAN+U, shifted by a fit to the scale of the DFT code's r²SCAN+U+rVV10. Only the shift depends on a structure that a learned potential relaxed.", "In rougher runs, whose k-points may differ, another magnetic order has nearly the lowest one's energy, and a gap in r²SCAN+U+rVV10 that is about 0.4 eV narrower."]}, "run_times": {"this_property": ["r²SCAN+U+rVV10 single point, 5 runs (6 atoms, 96 k-points, spin-polarised): 11 to 13 s each on 16 vCPUs (AMD EPYC), summing to 60 s.", "r²SCAN+U+rVV10 single point, 2 runs (6 atoms, 24 k-points, spin-polarised, cell with vacuum): 78 to 87 s each on 4 vCPUs (AMD EPYC).", "r²SCAN+U+rVV10 relaxation in a fixed cell (6 atoms, 24 k-points, spin-polarised, cell with vacuum, 3 steps): 28 s on 16 vCPUs (AMD EPYC).", "r²SCAN+U+rVV10 single point with band energies, 6 runs (6 atoms, 24 k-points, spin-polarised, cell with vacuum): from 15 s (bands at 17 k-points) to 49 s (bands at 75 k-points) on 16 vCPUs (AMD EPYC), summing to 3.2 min.", "r²SCAN+U+rVV10 single point with band energies (6 atoms, 15 k-points, bands at 12 k-points, spin-polarised, cell with vacuum): 60 s on 4 vCPUs (AMD EPYC).", "HSE06 single point with band energies, 2 runs (6 atoms, spin-polarised): 49 s (45 k-points, bands at 8 k-points) and 56 s (18 k-points, bands at 6 k-points, cell with vacuum) on 16 vCPUs (AMD EPYC).", "PBEsol+U single point, 4 runs (6 atoms, spin-polarised): from 7 s (16 k-points) to 22 s (8 k-points, cell with vacuum) on 4 vCPUs (AMD EPYC), summing to 53 s.", "PBEsol+U search for the lowest filling of the orbitals, 2 runs (6 atoms, spin-polarised, light settings): 10 s (8 k-points, cell with vacuum) and 14 s (16 k-points) on 4 vCPUs (AMD EPYC).", "HSE06 single point with band energies, 4 runs (6 atoms, spin-polarised): from 3.3 min (45 k-points, bands at 8 k-points) to 9.6 min (18 k-points, bands at 6 k-points, cell with vacuum) on 16 vCPUs, summing to 28 min.", "r²SCAN+U+rVV10+SOC single point with band energies, 2 runs (6 atoms, 15 k-points, cell with vacuum): 1.8 min (bands at 12 k-points) and 3.5 min (with a search for the band edges over many further k-points) on 16 vCPUs (AMD EPYC).", "Together these used 11 vCPU-hours."]}}